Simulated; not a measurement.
{"formula": "Te2Se", "space_group": "R3m", "property": "electronic permittivity and Born charges", "method": {"name": "HSE06 perturbation theory, with the ions held, on the structure from r²SCAN+rVV10", "program": "dft", "known_error": "In our tests of HSE06 on 19 crystals without moments, the electronic permittivity was typically 2% from the measured one, and at worst 35% too low."}, "notes": ["The indices and the reflectance, at normal incidence, hold well below the gap and above the vibrations, and the polarisability is by Clausius and Mossotti's relation. A single permittivity is a mean over directions, and the single index and the reflectance follow from the mean electronic permittivity. The principal indices are listed lowest first, and the birefringence is their spread.", "Tensors have x along a and y in the plane of a and b, and a Born tensor is that of the atom at its site's listed position, with a row for each direction of the field. An element's sites are numbered in the structure's order.", "The structure's stability wasn't tested in HSE06.", "The values leave out spin–orbit coupling.", "The remaining notes are on the crystal's structure and ground state.", "Without spin–orbit coupling, a narrow gap in r²SCAN+rVV10 of a compound of Sb, Te, Hg or Tl can be too wide as well as too narrow.", "With spin–orbit coupling a gap in r²SCAN+rVV10 is usually too narrow, so it needn't be nearer the real one than the gap without."], "caution": "Some of these results are doubtful; see the notes after them.", "structure": {"cell": {"a": 4.064, "c": 19.471}, "sites": [["Te", "3a", 0, 0, 0], ["Te", "3a", 0, 0, 0.237], ["Se", "3a", 0, 0, 0.4878]], "relaxed_in": "r²SCAN+rVV10", "starting_structure": "a calculated one from the Open Quantum Materials Database"}, "values": {"electronic_permittivity": 22.3, "refractive_index": 4.72, "principal_refractive_indices": [3.495, 5.223, 5.223], "birefringence": 1.728, "reflectance_below_the_gap": 0.423, "electronic_polarisability_Å3_per_formula_unit": 19.4, "electronic_permittivity_tensor": [[27.3, 0, 0], [0, 27.3, 0], [0, 0, 12.2]], "born_charges_e": [{"site": "Te1", "mean": -2.18, "tensor": [[-3.22, 0, 0], [0, -3.22, 0], [0, 0, -0.09]]}, {"site": "Te2", "mean": 6.98, "tensor": [[9.79, 0, 0], [0, 9.79, 0], [0, 0, 1.36]]}, {"site": "Se", "mean": -4.8, "tensor": [[-6.56, 0, 0], [0, -6.56, 0], [0, 0, -1.27]]}]}, "ground_state": {"method": "r²SCAN+rVV10", "program": "dft", "energy_above_hull_meV_per_atom": 61, "magnetic_order": "none"}, "notes_on_the_results": {"notes": ["Where the gap without exact exchange is narrow or closed, as it is here, HSE06's electronic permittivity can be far off.", "The remaining notes are on the crystal's structure and ground state.", "The crystal lies 61 meV per atom above another structure of this formula, one from our own calculations in space group C2, whose strongest bonds, judged by their lengths, form chains."]}, "run_times": {"this_property": ["HSE06 single point (3 atoms, 108 k-points): 13 s on 16 vCPUs (AMD EPYC).", "HSE06 DFPT permittivity and Born charges with their ground state (3 atoms, 108 k-points, 864-point k-mesh for the field's response in a reduced basis, 2,048-point k-mesh for the sum of the electric susceptibility, 3×3×3 k-mesh for the exact exchange in that response): 6.6 min on 32 vCPUs (AMD EPYC).", "Together these used 3.6 vCPU-hours."]}}